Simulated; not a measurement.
{"formula": "C8H4IO3Re", "space_group": "P2_12_12_1", "property": "electric field gradients and quadrupole couplings", "method": {"name": "r²SCAN+rVV10", "program": "dft", "known_error": "In our tests on 74 crystals, 83 quadrupole couplings of various elements lay typically 10% from the measured ones, and within 25% four times in five, though small ones can be far off."}, "notes": ["The gradients are for atoms at rest. Vzz is the tensor's principal value of largest size. A coupling is the size of eQVzz/h, for the isotope's tabulated quadrupole moment Q (Stone, IAEA, INDC(NDS)-0833, 2021). A site's number counts its element's sites in the structure's order. The gradients are calculated with harder PAW data than usual, which can change the gradients at elements other than Re by about a tenth.", "Spin–orbit coupling is left out, which can move the gradients at and beside Re and I. In our tests it moved some heavy elements' by next to nothing, and Bi's in Bi₂Se₃ by over half.", "Our tests had no ²H. Where water or a CH₃, NH₃ or NH₄ group turns, a measured coupling is an average, and can be far smaller.", "The remaining notes are on the crystal's structure and ground state.", "In a crystal of molecules, the gap in r²SCAN+rVV10 was typically 35 to 45% narrower than by G₀W₀ in our tests."], "structure": {"cell": {"a": 7.383, "b": 10.819, "c": 11.897}, "sites": [["Re", "4a", 0.1816, 0.0173, 0.4445], ["H", "4a", 0.0473, 0.1604, 0.6448], ["H", "4a", 0.0541, 0.2818, 0.4473], ["H", "4a", 0.0981, 0.6342, 0.2101], ["H", "4a", 0.1121, 0.4383, 0.8891], ["C", "4a", 0.0003, 0.1903, 0.4616], ["C", "4a", 0.003, 0.626, 0.9344], ["C", "4a", 0.0792, 0.6123, 0.1225], ["C", "4a", 0.0853, 0.5078, 0.9518], ["C", "4a", 0.1315, 0.5009, 0.0681], ["C", "4a", 0.1306, 0.0078, 0.052], ["C", "4a", 0.1494, 0.9151, 0.8417], ["C", "4a", 0.2271, 0.8583, 0.3822], ["O", "4a", 0.0203, 0.0185, 0.1204], ["O", "4a", 0.0517, 0.8699, 0.7772], ["O", "4a", 0.2468, 0.7618, 0.3421], ["I", "4a", 0.2382, 0.6483, 0.644]], "relaxed_in": "r²SCAN+rVV10", "starting_structure": "a measured one from the Crystallography Open Database"}, "values": {"sites": {"Re": {"Vzz_1e21_V_per_m2": 9.73, "asymmetry": 0.19, "Vzz_axis": "at 54° to its shortest bond (to C)", "isotope": "187Re", "quadrupole_coupling_size_MHz": 457, "highest_NQR_line_MHz": 136}, "H1": {"Vzz_1e21_V_per_m2": 2.81, "asymmetry": 0.05, "isotope": "2H", "quadrupole_coupling_size_MHz": 0.194, "highest_NQR_line_MHz": 0.148}, "H2": {"Vzz_1e21_V_per_m2": 2.83, "asymmetry": 0.05, "isotope": "2H", "quadrupole_coupling_size_MHz": 0.196, "highest_NQR_line_MHz": 0.15}, "H3": {"Vzz_1e21_V_per_m2": 2.8, "asymmetry": 0.07, "isotope": "2H", "quadrupole_coupling_size_MHz": 0.193, "highest_NQR_line_MHz": 0.148}, "H4": {"Vzz_1e21_V_per_m2": 2.81, "asymmetry": 0.07, "isotope": "2H", "quadrupole_coupling_size_MHz": 0.194, "highest_NQR_line_MHz": 0.149}, "C1": {"Vzz_1e21_V_per_m2": 3.0, "asymmetry": 0.33}, "C2": {"Vzz_1e21_V_per_m2": 3.28, "asymmetry": 0.32}, "C3": {"Vzz_1e21_V_per_m2": 2.86, "asymmetry": 0.63}, "C4": {"Vzz_1e21_V_per_m2": 2.7, "asymmetry": 0.67}, "C5": {"Vzz_1e21_V_per_m2": -2.82, "asymmetry": 0.5}, "C6": {"Vzz_1e21_V_per_m2": -7.12, "asymmetry": 0.08}, "C7": {"Vzz_1e21_V_per_m2": -7.03, "asymmetry": 0.09}, "C8": {"Vzz_1e21_V_per_m2": -7.17, "asymmetry": 0.07}, "O1": {"Vzz_1e21_V_per_m2": -1.14, "asymmetry": 0.4, "isotope": "17O", "quadrupole_coupling_size_MHz": 0.708, "highest_NQR_line_MHz": 0.206}, "O2": {"Vzz_1e21_V_per_m2": -1.47, "asymmetry": 0.3, "isotope": "17O", "quadrupole_coupling_size_MHz": 0.91, "highest_NQR_line_MHz": 0.268}, "O3": {"Vzz_1e21_V_per_m2": -1.12, "asymmetry": 0.17, "isotope": "17O", "quadrupole_coupling_size_MHz": 0.69, "highest_NQR_line_MHz": 0.206}, "I": {"Vzz_1e21_V_per_m2": 126, "asymmetry": 0.04, "isotope": "127I", "quadrupole_coupling_size_MHz": 2093, "highest_NQR_line_MHz": 628}}}, "ground_state": {"method": "r²SCAN+rVV10", "program": "dft", "energy_above_hull_meV_per_atom": 297, "magnetic_order": "none"}, "notes_on_the_results": {"notes": ["By Löwdin's projections, Re's d orbitals hold 5.88 electrons, and dxy + dx²−y² − (dxz + dyz)/2 − dz² is +0.29, with z along the axis of Vzz. These counts move charge from anions to cations, so they compare only between sites with like neighbours, and to about 0.03 electron. A positive imbalance makes Vzz more positive, but uneven p orbitals, which aren't counted, often outweigh it."]}, "run_times": {"this_property": ["r²SCAN+rVV10 single point with electric field gradients (68 atoms, 54 k-points, 800 eV cutoff): 7.5 min on 16 vCPUs (Intel Xeon).", "r²SCAN+rVV10 single point (68 atoms, 54 k-points): 79 s on 16 vCPUs (Intel Xeon).", "Together these used 2.4 vCPU-hours."]}}